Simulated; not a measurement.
{"formula": "VWCr2", "space_group": "Fm-3m", "property": "Bader charges", "method": {"name": "r²SCAN, with Bader's analysis of the density", "program": "our DFT code", "known_error": "In our tests on over 100 crystals, our DFT code's and VASP's mean charges of an element differed by 0.01 e in the median, and by about 0.3 e at most, in perchlorates, where our DFT code's match a calculation with all the electrons."}, "notes": ["A Bader charge is not an oxidation state: in a salt it's usually smaller, and in an alloy it also counts how the atoms share the space.", "Our own script averages the atoms' charges, and gives any maximum of the density on a bond between two like atoms of a non-metal or metalloid to those atoms.", "Electrons between the atoms, as in an electride, count as an atom's unless the density has a maximum there.", "The values leave out spin–orbit coupling.", "The remaining notes are on the crystal's structure and ground state.", "r²SCAN puts the magnetic metals Cr, Fe and Co too low in energy beside many of their compounds, so one that has been made can seem unstable, most of all where that element is among its competing phases.", "r²SCAN can give a metal moments that are too large, or that the real one lacks, and can choose the wrong order."], "structure": {"cell": {"a": 5.951}, "sites": [["V", "4a", 0, 0, 0], ["W", "4b", 0.5, 0.5, 0.5], ["Cr", "8c", 0.25, 0.25, 0.25]], "relaxed_in": "r²SCAN", "starting_structure": "a calculated one from the Alexandria database"}, "values": {"mean_charges_e": {"V": 0.75, "W": -0.75, "Cr": 0.0}, "mean_basin_volumes_Å3": {"V": 10.4, "W": 18.4, "Cr": 11.9}}, "ground_state": {"method": "r²SCAN", "program": "our DFT code", "energy_above_hull_meV_per_atom": 91, "magnetic_order": "ferrimagnetic"}, "run_times": {"this_property": ["Our DFT code, r²SCAN single point with Bader charges (4 atoms, 16×16×16 k-mesh, spin-polarised): 37 s on 4 vCPUs (AMD EPYC)."]}}